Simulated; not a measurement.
{"formula": "Ce2HfVN5", "space_group": "Cmc2_1", "property": "electric field gradients and quadrupole couplings", "method": {"name": "r²SCAN", "program": "dft", "known_error": "In our tests on 74 crystals, none a known magnet or with a U, 83 quadrupole couplings lay typically 10% from the measured ones, but small ones can be far off, and in four salts with nearly degenerate d orbitals Fe's Mössbauer splittings were mostly 1.6 to 3 times too large."}, "notes": ["The gradients are for atoms at rest. Vzz is the tensor's principal value of largest size. A coupling is the size of eQVzz/h, for the isotope's tabulated quadrupole moment Q (Stone, IAEA, INDC(NDS)-0833, 2021). A site's number counts its element's sites in the structure's order.", "Spin–orbit coupling is left out, which can move the gradients at and beside Ce and Hf. In our tests it moved some heavy elements' by next to nothing, and Bi's in Bi₂Se₃ by over half.", "The gradients are those of the magnetic state, whose order, uneven filling of the orbitals or slight distortion can give a site a gradient or an asymmetry that the structure's symmetry forbids. Where it makes a site's atoms differ, the largest is given. An NQR line leaves out the hyperfine field of that order, which would split it.", "The remaining notes are on the crystal's structure and ground state.", "r²SCAN leaves the 4f electron of trivalent Ce at the Fermi level, which can make an insulator a metal. A partly filled 4f shell has several states in r²SCAN, and a calculation can end in one that is up to 0.1 eV per atom above the lowest.", "r²SCAN can give a metal moments that are too large, or that the real one lacks, and can choose the wrong order."], "caution": "Some of these results are doubtful; see the notes after them.", "structure": {"cell": {"a": 3.341, "b": 13.362, "c": 10.349}, "sites": [["Ce", "4a", 0, 0.1108, 0], ["Ce", "4a", 0, 0.1435, 0.392], ["Hf", "4a", 0, 0.21, 0.6831], ["V", "4a", 0, 0.4828, 0.2282], ["N", "4a", 0, 0.0442, 0.6505], ["N", "4a", 0, 0.2837, 0.0347], ["N", "4a", 0, 0.3152, 0.3131], ["N", "4a", 0, 0.3702, 0.6891], ["N", "4a", 0, 0.4909, 0.899]], "relaxed_in": "r²SCAN", "starting_structure": "a calculated one from the Alexandria database"}, "values": {"sites": {"Ce1": {"Vzz_1e21_V_per_m2": null}, "Ce2": {"Vzz_1e21_V_per_m2": null}, "Hf": {"Vzz_1e21_V_per_m2": 9.73, "asymmetry": 0.79, "isotope": "177Hf", "quadrupole_coupling_size_MHz": 793, "highest_NQR_line_MHz": 159}, "V": {"Vzz_1e21_V_per_m2": -4.46, "asymmetry": 0.79, "Vzz_axis": "along a", "isotope": "51V", "quadrupole_coupling_size_MHz": 5.61, "highest_NQR_line_MHz": 1.12}, "N1": {"Vzz_1e21_V_per_m2": -1.42, "asymmetry": 0.83, "isotope": "14N", "quadrupole_coupling_size_MHz": 0.703, "highest_NQR_line_MHz": 0.673}, "N2": {"Vzz_1e21_V_per_m2": 0.8, "asymmetry": 0.43, "isotope": "14N", "quadrupole_coupling_size_MHz": 0.393, "highest_NQR_line_MHz": 0.337}, "N3": {"Vzz_1e21_V_per_m2": 1.8, "asymmetry": 0.2, "isotope": "14N", "quadrupole_coupling_size_MHz": 0.888, "highest_NQR_line_MHz": 0.709}, "N4": {"Vzz_1e21_V_per_m2": 1.46, "asymmetry": 0.66, "isotope": "14N", "quadrupole_coupling_size_MHz": 0.722, "highest_NQR_line_MHz": 0.661}, "N5": {"Vzz_1e21_V_per_m2": -0.75, "asymmetry": 0.19, "isotope": "14N", "quadrupole_coupling_size_MHz": 0.371, "highest_NQR_line_MHz": 0.295}}}, "ground_state": {"method": "r²SCAN", "program": "dft", "energy_above_hull_meV_per_atom": 58, "magnetic_order": "ferromagnetic"}, "notes_on_the_results": {"notes": ["In 10²¹ V/m², Vzz comes out as −16.5 (asymmetry 0.42) at Ce1 and −13.2 (asymmetry 0.45) at Ce2. That isn't given as a value, since the f shell may be partly filled, and this calculation can't be relied on for which of its orbitals are filled.", "By Löwdin's projections, V's d orbitals hold 3.50 electrons, and dxy + dx²−y² − (dxz + dyz)/2 − dz² is −0.06, with z along the axis of Vzz. These counts move charge from anions to cations, so they compare only between sites with like neighbours, and to about 0.03 electron. A positive imbalance makes Vzz more positive, but uneven p orbitals, which aren't counted, often outweigh it.", "At Hf, N1, N2, N3, N4 and N5, a coarser mesh of k-points may change the gradient by up to a quarter, or by 0.04 × 10²¹ V/m² where it is small.", "Where the asymmetry is near 1, Vzz's sign and axis say little."]}, "run_times": {"this_property": ["r²SCAN single point with electric field gradients, 2 runs (18 atoms, spin-polarised): 4.2 min (432 k-points) and 9.8 min (900 k-points) on 16 vCPUs (Intel Xeon).", "r²SCAN single point (18 atoms, 432 k-points, spin-polarised): 5.1 min on 16 vCPUs (Intel Xeon).", "Together these used 5.1 vCPU-hours."]}}